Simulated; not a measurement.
{"material": "VIr on c-BN(001)", "family": "contacts to nitride semiconductors", "design": {"semiconductor": "c-BN", "face": "(001)", "contact": "VIr"}, "name": "VIr on c-BN(001)", "semiconductor": "c-BN", "semiconductor_face": "(001)", "contact": "VIr", "contact_structure": "relaxed from COD 2310206", "contact_space_group": "Cmmm", "spin": "none, so any magnetic order is left out", "terminating_element": null, "segregated_element": null, "method": "Periodic cells of alternating semiconductor and contact, each with two interfaces and its own orientation of the contact, which takes the strain. The learned potential PET-MAD chose each cell's endings and arrangement. Our DFT code then relaxed all but the semiconductor's middle in r²SCAN (PAW, 480 eV). A barrier joins r²SCAN's Fermi level to the bulk's HSE06 band edges through the electrostatic potential in that middle, with spin–orbit coupling in the valence edge. It and the interface energy are means of the cell's two interfaces. The interface energy is against the bulk semiconductor and the strained contact, whose strain energy is the learned potential's, at the chemical potentials given, which are in the middle of any range that is left free, and against the pure element for any added atoms. That with no reservoir has each cell at the potentials that favour it least, of those that the two crystals allow. A relaxation has settled once its forces are under 0.12 eV/Å and the next step promises under 0.03 eV, or once they are under 0.35 eV/Å and two steps have gained under 0.03 eV.", "check_against_measurements": {"summary": "This method failed its comparison with measurements on such contacts. Against published electron barriers of 13 contacts on GaN and AlN, it was 1.16 eV off (root mean square), though studies of n-type and p-type layers differ by more than that among themselves. Within one study, the difference between two contacts was 1.00 eV off, which is worse than the 0.42 eV of predicting none. AlGaN₂, BN, most compounds and interface energies are unchecked. That comparison came before the search was made to favour stoichiometric faces, and a rerun of most of its cases was still worse than predicting none. The calculated gaps of GaN and AlN are 3.15 and 5.61 eV, against a measured 3.43 (Liu et al., MRS Proceedings) and 6.02 (Physical Review B 82, 075208, 2010). So these values are this method's, and aren't known to be a real contact's.", "properties": {}}, "notes": ["with one cell, the barrier is that of the arrangement found, and another search could give a different one", "every interface is clean and at 0 K; the search lets the outer 3 to 4 Å of each crystal mix, which for a reactive metal can take up most or all of the contact, as that may be only 11 Å thick", "the search is short and can miss the lowest arrangement, and the barriers have no image lowering or band bending", "the k-mesh is shifted to leave out the zone's centre, so states at a band's very edge aren't sampled; a negative barrier means that the Fermi level lies in the band, and its size is rough", "VASP supplied the band edges' small steps from the k-mesh to the true extrema, and the spin–orbit shift", "in choosing the cells, any more or less N than a stoichiometric face has was priced at whichever end of the semiconductor's range of chemical potentials favours it least"], "caution": "Some of these results are doubtful; see the notes after them.", "electron_barrier_eV": 3.84, "hole_barrier_eV": 1.94, "hse06_band_gap_eV": 5.78, "interface_energy_J_per_m2": 3.36, "interface_energy_with_no_reservoir_J_per_m2": 4.93, "values_are": "means over the cells", "cells_without_a_result": 0, "barrier_standard_error_eV": 0.27, "barrier_standard_error_is": "from the 0.27 eV by which such a contact's cells usually scatter", "chemical_potentials_against_the_elements_eV": {"B": -1.32, "N": -1.32, "V": -0.61, "Ir": -0.61}, "cells": [{"contact_face": "(010)", "contact_strains_percent": [1.6, -0.5], "area_angstrom2": 32.6, "formula": "B47Ir16N50V20", "electron_barrier_eV": 3.84, "hole_barrier_eV": 1.94, "interface_energy_J_per_m2": 3.36, "k_mesh": [6, 6, 1], "largest_force_eV_per_angstrom": 0.233, "relaxation_settled": true, "thickest_mixed_layer_angstrom": 0.0, "contact_atoms": 36, "contact_atoms_over_3.6_angstrom_from_the_semiconductors": 21, "structure_from_the_learned_potential": {"lattice_angstrom": [[2.555, 5.11, 0.0], [-5.11, 2.555, 0.0], [-2.547, 0.004, 32.982]], "species": ["Ir", "Ir", "Ir", "Ir", "V", "V", "V", "V", "B", "N", "N", "N", "N", "N", "B", "B", "B", "B", "B", "N", "N", "N", "N", "N", "B", "B", "B", "B", "B", "N", "N", "N", "N", "N", "B", "B", "B", "B", "B", "N", "N", "N", "N", "N", "B", "B", "B", "B", "B", "N", "N", "N", "N", "N", "B", "B", "B", "B", "B", "N", "N", "N", "N", "N", "B", "B", "B", "B", "B", "N", "N", "N", "N", "N", "B", "B", "B", "B", "B", "N", "N", "N", "N", "N", "B", "B", "B", "B", "B", "N", "N", "N", "N", "N", "B", "B", "B", "B", "B", "N", "N", "N", "N", "N", "B", "V", "V", "V", "V", "Ir", "Ir", "Ir", "Ir", "V", "V", "V", "V", "Ir", "Ir", "Ir", "Ir", "V", "V", "V", "V", "Ir", "Ir", "Ir", "Ir", "V", "V", "V", "V"], "cartesian_positions_angstrom": [[1.27, 5.111, -11.726], [-0.009, 2.554, -11.697], [-2.562, 3.829, -11.248], [-1.286, 6.384, -11.108], [-1.547, 1.347, -9.597], [1.537, 3.756, -9.6], [-0.816, 3.909, -9.564], [-4.306, 3.751, -9.566], [-1.284, 6.386, -8.942], [1.286, 5.11, -8.127], [-3.845, 5.046, -8.116], [-1.268, 2.616, -8.114], [-1.272, 5.158, -8.091], [-3.837, 2.506, -8.1], [-2.542, 2.578, -7.236], [-0.0, 2.555, -7.232], [-2.575, 5.085, -7.235], [0.03, 5.117, -7.217], [2.54, 5.102, -7.214], [0.004, 3.836, -6.31], [-2.54, 1.282, -6.312], [-2.56, 3.83, -6.307], [-0.003, 1.272, -6.31], [-2.571, 6.38, -6.31], [-1.276, 6.385, -5.419], [-1.274, 3.838, -5.415], [-1.276, 1.277, -5.411], [1.276, 3.827, -5.407], [-3.838, 3.829, -5.41], [-1.277, 5.11, -4.516], [1.278, 5.108, -4.51], [-1.276, 2.557, -4.515], [-3.838, 2.551, -4.518], [1.279, 2.549, -4.512], [-0.0, 5.11, -3.611], [-2.557, 2.554, -3.614], [-2.552, 5.111, -3.61], [-0.0, -0.002, -3.608], [0.004, 2.556, -3.609], [0.0, 6.387, -2.71], [-2.555, 3.832, -2.71], [-2.555, 6.387, -2.71], [0.0, 1.278, -2.71], [0.0, 3.832, -2.71], [1.278, 3.832, -1.807], [-1.278, 1.278, -1.807], [-1.278, 3.832, -1.807], [-1.278, 6.387, -1.807], [-3.832, 3.832, -1.807], [1.278, 5.11, -0.903], [-1.278, 2.555, -0.903], [-1.278, 5.11, -0.903], [-3.832, 2.555, -0.903], [-3.832, 5.11, -0.903], [-2.555, 5.11, 0.0], [0.0, 0.0, 0.0], [0.0, 2.555, 0.0], [0.0, 5.11, 0.0], [-2.555, 2.555, 0.0], [-2.555, 6.387, 0.903], [0.0, 1.278, 0.903], [0.0, 3.832, 0.903], [0.0, 6.387, 0.903], [-2.555, 3.832, 0.903], [-1.278, 3.832, 1.807], [-1.278, 6.387, 1.807], [-3.832, 3.832, 1.807], [1.278, 3.832, 1.807], [-1.278, 1.278, 1.807], [-1.278, 5.11, 2.71], [-3.832, 2.555, 2.71], [-3.832, 5.11, 2.71], [1.278, 5.11, 2.71], [-1.278, 2.555, 2.71], [0.002, 2.558, 3.608], [0.001, 5.114, 3.608], [-2.557, 2.555, 3.605], [-2.554, 5.109, 3.613], [0.001, 0.004, 3.611], [-2.554, 6.39, 4.513], [0.002, 1.282, 4.509], [-2.553, 1.282, 4.502], [-0.001, 3.836, 4.514], [-2.55, 3.827, 4.514], [-1.275, 3.829, 5.411], [-1.271, 6.391, 5.409], [-3.83, 3.829, 5.41], [-1.279, 1.281, 5.406], [1.28, 3.833, 5.418], [-1.272, 5.106, 6.297], [-3.832, 2.56, 6.308], [-1.277, 2.554, 6.305], [-3.822, 5.096, 6.308], [1.275, 5.123, 6.306], [0.005, 2.535, 7.209], [-0.0, 0.017, 7.205], [-2.553, 2.562, 7.224], [-2.521, 5.097, 7.219], [-0.022, 5.116, 7.219], [-0.07, 6.394, 8.084], [-2.481, 3.829, 8.09], [-2.6, 6.395, 8.092], [0.05, 3.826, 8.095], [0.007, 1.272, 8.104], [1.28, 3.828, 8.941], [-1.376, 1.02, 9.522], [-3.725, 4.083, 9.526], [-1.202, 3.458, 9.619], [-1.346, 6.757, 9.62], [1.276, 3.832, 11.121], [0.0, 1.279, 11.544], [-1.275, 5.111, 11.52], [-2.554, 2.556, 11.7], [-3.323, 4.621, 13.116], [-2.136, 7.07, 13.128], [-0.42, 3.149, 13.132], [0.767, 5.598, 13.118], [-1.277, 5.11, 14.648], [-2.555, 2.556, 14.607], [1.28, 3.833, 15.049], [0.001, 1.279, 15.015], [-0.866, 3.294, 16.513], [0.429, 5.875, 16.512], [-2.984, 4.344, 16.514], [-1.688, 6.925, 16.515], [1.278, 3.834, 17.975], [0.001, 1.279, 17.981], [-1.276, 5.112, 18.382], [-2.554, 2.557, 18.408], [-3.383, 4.61, 19.889], [-2.14, 7.139, 19.906], [-0.417, 3.082, 19.906], [0.827, 5.612, 19.89]]}, "structure_relaxed_in_r2scan": {"lattice_angstrom": [[2.555, 5.11, 0.0], [-5.11, 2.555, 0.0], [-2.564, 0.008, 32.741]], "species": ["Ir", "Ir", "Ir", "Ir", "V", "V", "V", "V", "B", "N", "N", "N", "N", "N", "B", "B", "B", "B", "B", "N", "N", "N", "N", "N", "B", "B", "B", "B", "B", "N", "N", "N", "N", "N", "B", "B", "B", "B", "B", "N", "N", "N", "N", "N", "B", "B", "B", "B", "B", "N", "N", "N", "N", "N", "B", "B", "B", "B", "B", "N", "N", "N", "N", "N", "B", "B", "B", "B", "B", "N", "N", "N", "N", "N", "B", "B", "B", "B", "B", "N", "N", "N", "N", "N", "B", "B", "B", "B", "B", "N", "N", "N", "N", "N", "B", "B", "B", "B", "B", "N", "N", "N", "N", "N", "B", "V", "V", "V", "V", "Ir", "Ir", "Ir", "Ir", "V", "V", "V", "V", "Ir", "Ir", "Ir", "Ir", "V", "V", "V", "V", "Ir", "Ir", "Ir", "Ir", "V", "V", "V", "V"], "cartesian_positions_angstrom": [[1.284, 5.113, -11.558], [0.005, 2.56, -11.506], [-2.552, 3.837, -11.165], [-1.272, 6.389, -11.091], [-1.606, 1.601, -9.606], [1.615, 3.511, -9.608], [-0.633, 4.255, -9.592], [-4.459, 3.422, -9.592], [-1.276, 6.39, -8.889], [1.274, 5.109, -8.224], [-3.882, 5.012, -8.129], [-1.231, 2.652, -8.127], [-1.318, 5.173, -8.05], [-3.795, 2.495, -8.046], [-2.511, 2.592, -7.225], [-0.001, 2.556, -7.241], [-2.6, 5.071, -7.229], [0.022, 5.12, -7.219], [2.527, 5.098, -7.22], [0.012, 3.842, -6.316], [-2.53, 1.282, -6.32], [-2.556, 3.833, -6.306], [-0.011, 1.268, -6.318], [-2.584, 6.379, -6.322], [-1.28, 6.387, -5.425], [-1.272, 3.837, -5.414], [-1.275, 1.277, -5.414], [1.274, 3.834, -5.412], [-3.839, 3.826, -5.413], [-1.277, 5.113, -4.517], [1.276, 5.112, -4.507], [-1.273, 2.555, -4.513], [-3.834, 2.55, -4.515], [1.272, 2.555, -4.514], [-0.0, 5.111, -3.611], [-2.552, 2.555, -3.613], [-2.558, 5.11, -3.613], [-0.003, -0.001, -3.611], [-0.001, 2.555, -3.609], [0.0, 6.387, -2.71], [-2.555, 3.832, -2.71], [-2.555, 6.387, -2.71], [0.0, 1.278, -2.71], [0.0, 3.832, -2.71], [1.278, 3.832, -1.807], [-1.278, 1.278, -1.807], [-1.278, 3.832, -1.807], [-1.278, 6.387, -1.807], [-3.832, 3.832, -1.807], [1.278, 5.11, -0.903], [-1.278, 2.555, -0.903], [-1.278, 5.11, -0.903], [-3.832, 2.555, -0.903], [-3.832, 5.11, -0.903], [-2.555, 5.11, 0.0], [0.0, 0.0, 0.0], [0.0, 2.555, 0.0], [0.0, 5.11, 0.0], [-2.555, 2.555, 0.0], [-2.555, 6.387, 0.903], [0.0, 1.278, 0.903], [0.0, 3.832, 0.903], [0.0, 6.387, 0.903], [-2.555, 3.832, 0.903], [-1.278, 3.832, 1.807], [-1.278, 6.387, 1.807], [-3.832, 3.832, 1.807], [1.278, 3.832, 1.807], [-1.278, 1.278, 1.807], [-1.278, 5.11, 2.71], [-3.832, 2.555, 2.71], [-3.832, 5.11, 2.71], [1.278, 5.11, 2.71], [-1.278, 2.555, 2.71], [0.001, 2.552, 3.612], [-0.0, 5.112, 3.614], [-2.555, 2.553, 3.61], [-2.555, 5.109, 3.614], [-0.001, 0.002, 3.613], [-2.559, 6.389, 4.519], [0.001, 1.278, 4.512], [-2.557, 1.281, 4.514], [0.003, 3.831, 4.516], [-2.552, 3.827, 4.512], [-1.271, 3.826, 5.413], [-1.283, 6.395, 5.413], [-3.831, 3.829, 5.414], [-1.277, 1.28, 5.414], [1.276, 3.832, 5.427], [-1.277, 5.111, 6.299], [-3.841, 2.567, 6.319], [-1.267, 2.543, 6.318], [-3.824, 5.085, 6.323], [1.271, 5.134, 6.322], [0.01, 2.527, 7.23], [-0.009, 0.028, 7.23], [-2.553, 2.556, 7.235], [-2.512, 5.071, 7.224], [-0.041, 5.149, 7.222], [-0.104, 6.433, 8.111], [-2.448, 3.787, 8.116], [-2.612, 6.34, 8.066], [0.057, 3.88, 8.064], [0.002, 1.276, 8.219], [1.276, 3.838, 8.907], [-1.656, 0.938, 9.584], [-3.456, 4.192, 9.585], [-0.844, 3.234, 9.636], [-1.722, 7.02, 9.633], [1.275, 3.843, 11.134], [-0.003, 1.291, 11.384], [-1.282, 5.118, 11.396], [-2.561, 2.565, 11.483], [-3.366, 4.603, 13.04], [-2.156, 7.124, 13.067], [-0.405, 3.12, 13.068], [0.806, 5.64, 13.039], [-1.281, 5.122, 14.505], [-2.558, 2.567, 14.475], [1.274, 3.844, 14.952], [-0.003, 1.289, 14.958], [-0.884, 3.324, 16.395], [0.407, 5.879, 16.391], [-2.968, 4.364, 16.391], [-1.677, 6.919, 16.395], [1.275, 3.844, 17.84], [-0.003, 1.289, 17.847], [-1.28, 5.122, 18.273], [-2.558, 2.567, 18.287], [-3.406, 4.604, 19.719], [-2.157, 7.161, 19.75], [-0.403, 3.083, 19.748], [0.845, 5.639, 19.719]]}}], "notes_on_the_results": {"notes": ["in cell 1 the two interfaces together hold much more N than the semiconductor's formula gives, as the search could add and remove atoms; a real contact with less N to draw on could have another barrier", "the search could add or remove atoms at the chemical potentials given, as if from a reservoir, and the interface energy includes what that gained; had the two crystals been their only source, with pure elements left over, the same cells would give 4.93 J/m², or less if those elements reacted in turn"]}, "run_times": ["structure search with the learned potential PET-MAD, 2 runs (133 to 137 atoms): 1,079 to 1,157 s each on 16 vCPUs (AMD EPYC).", "r²SCAN relaxation in our DFT code (133 atoms): 163 s on 16 vCPUs (AMD EPYC).", "r²SCAN single point in our DFT code (133 atoms): 673 s on 16 vCPUs (AMD EPYC)."]}